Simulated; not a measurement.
{"material": "amorphous Ge₄₀Si₈Se₅₂", "family": "selector and phase-change alloys", "design": {"base": "Se", "second": "Si", "second_percent": 8, "third": "Ge", "third_percent": 40, "fourth": null, "fourth_percent": 0}, "nominal_atomic_percent": {"Ge": 40.0, "Se": 52.0, "Si": 8.0}, "method": "One cell of this glass, which learned potentials quenched from the melt and DFT then relaxed. One cell's values scatter about the glass's. The melts were cooled under a load, which was chosen to bring six trial glasses near their measured densities. So fast a quench leaves more disorder than a real glass has, and the composition may really crystallise or unmix. VASP then calculated the cells in r²SCAN+rVV10 at one k-point, without spin. A cell counts as relaxed if no force is over 0.15 eV/Å. A learned potential proposes how the ions follow a strain or a field, and directions in which it slides are pinned. That can leave one cell's modulus a fifth too high. The moduli are Voigt's averages, an upper bound. Neighbours are counted within 0.4 Å of the sum of their covalent radii but not across four-membered rings, and their means are over the atoms. The mean bond length averages each kind of bond's median. The formation energy is from the elements' crystals and molecules, whose runs had their own cutoff and k-meshes, with no correction. The electrons' responses are plain r²SCAN's. The spectrum is of independent electrons on a finer mesh, with the empty bands raised by HSE06's shift. Tauc's line is fitted where α is 100,000 to 400,000 per cm. The index is at 1550 nm, from that spectrum alone. The index leaves out the defects' absorption, below the Tauc gap or under 0.25 eV in r²SCAN. A nearly gapless cell's index can be a fifth from the others'.", "check_against_measurements": {"summary": "Against measurements on chalcogenide films and glasses, this method's mean error, and its root-mean-square error in a change, were: density 3% low and 4% (32 cases, and 1 with no value); Young's modulus 14% low and 20% (32 cases); index 7% high and 11% (18 cases); dielectric constant κ 4% high and 24% (8 cases, and 2 with no value); Tauc gap 22% low and 29% (27 cases). Over amorphous materials of all sorts, they were 1% high and 2% for 50 bond lengths, and 1% high and 13% for 53 coordination numbers. Between like materials the Tauc gap did no better than predicting no change. There were too few cases to judge dielectric constant κ. No formation energy or thermal conductivity was compared.", "properties": {"density": {"bar": "met", "least_change_taken_as_resolved": "10%"}, "Young's modulus": {"bar": "missed, with an error in a change of 20%, against a bar of 13% and 44% for predicting no change", "least_change_taken_as_resolved": "22%"}, "refractive index": {"bar": "missed, with an error in a change of 11%, against a bar of 3.5% and 22% for predicting no change", "least_change_taken_as_resolved": "13%"}, "mean bond length": {"bar": "missed, with an error in a change of 2.7% among films, against a bar of 2% and 22% for predicting no change", "least_change_taken_as_resolved": "4%"}, "mean coordination number": {"bar": "missed, with an error in a change of 13% (15% among films), against a bar of 10% and 69% for predicting no change", "least_change_taken_as_resolved": "17%"}}, "failed": {"Tauc gap, between like materials": "an error in a change of 29%, against a bar of 9% and 24% for predicting no change"}}, "atoms_in_the_cell": {"Ge": 40, "Se": 52, "Si": 8}, "density_g_per_cm3": 4.594, "youngs_modulus_gpa": 32.086, "mean_coordination": 2.94, "mean_bond_length_angstrom": 2.474, "formation_energy_ev_per_atom": -0.179, "bulk_modulus_gpa": 23.209, "shear_modulus_gpa": 12.637, "failures": [], "structure_from_the_learned_potential": {"cubic_cell_side_angstrom": 13.797, "positions_angstrom": {"Ge": [[7.663, 8.746, 13.56], [13.78, 0.889, 10.267], [4.546, 13.748, 11.151], [10.13, 3.649, 11.729], [8.207, 6.279, 13.251], [6.028, 4.536, 6.228], [3.284, 8.074, 3.137], [6.927, 1.997, 9.066], [2.364, 5.396, 6.702], [4.038, 0.222, 5.712], [12.388, 7.581, 5.078], [2.182, 9.779, 6.171], [9.597, 0.832, 1.271], [5.491, 11.446, 10.56], [1.63, 9.985, 13.086], [7.629, 10.287, 11.525], [13.216, 8.058, 8.153], [13.677, 13.126, 7.331], [4.621, 10.523, 8.353], [4.709, 2.34, 10.297], [1.771, 2.897, 7.118], [8.502, 3.895, 9.785], [2.914, 5.84, 4.281], [7.969, 8.25, 10.074], [7.882, 3.053, 1.018], [2.107, 4.296, 11.824], [3.051, 2.154, 2.934], [10.907, 2.101, 7.168], [7.527, 5.947, 10.88], [13.721, 7.205, 1.075], [13.684, 10.752, 2.935], [10.419, 2.547, 4.59], [2.276, 13.55, 10.07], [5.151, 10.936, 0.23], [13.111, 1.158, 12.819], [6.925, 2.203, 3.626], [7.178, 9.048, 3.083], [10.353, 1.046, 9.583], [8.509, 5.397, 6.108], [12.332, 4.764, 11.729]], "Se": [[9.14, 4.519, 3.989], [2.377, 11.586, 8.729], [13.351, 10.526, 7.003], [11.993, 13.352, 5.486], [3.351, 1.459, 8.366], [12.13, 13.024, 9.523], [7.831, 13.141, 0.397], [5.913, 11.982, 6.757], [8.981, 0.667, 3.783], [7.011, 8.444, 7.889], [11.86, 6.505, 2.794], [12.082, 6.975, 12.708], [10.026, 4.501, 7.912], [4.558, 5.328, 7.853], [4.972, 4.514, 4.064], [2.942, 11.914, 4.639], [6.861, 2.292, 6.556], [5.192, 5.911, 11.386], [9.503, 11.05, 6.894], [13.132, 9.631, 0.758], [8.163, 13.775, 9.431], [6.551, 5.326, 1.01], [1.03, 12.35, 12.439], [10.601, 1.379, 12.2], [6.513, 11.392, 3.235], [2.001, 6.769, 12.453], [0.003, 9.256, 10.301], [2.824, 10.963, 1.356], [4.275, 9.88, 11.896], [1.013, 8.676, 4.123], [13.025, 5.064, 5.856], [3.473, 3.705, 0.045], [13.53, 5.535, 9.803], [11.387, 10.023, 3.833], [5.641, 8.498, 1.07], [1.873, 7.439, 7.897], [13.781, 3.621, 13.228], [1.374, 4.728, 2.744], [5.066, 0.55, 3.291], [9.859, 4.575, 0.232], [13.376, 2.44, 8.25], [10.257, 8.169, 9.289], [1.671, 1.541, 5.135], [11.317, 12.782, 1.101], [4.689, 8.733, 5.174], [12.196, 2.7, 2.931], [1.274, 0.606, 1.782], [9.222, 9.653, 1.341], [9.565, 7.556, 5.514], [4.383, 0.073, 13.546], [6.91, 2.641, 12.53], [9.908, 11.049, 11.819]], "Si": [[5.439, 4.34, 13.015], [9.198, 8.831, 7.388], [11.497, 11.163, 5.773], [5.037, 11.007, 4.898], [2.354, 13.04, 0.371], [0.157, 7.269, 11.274], [13.061, 4.688, 3.66], [9.555, 11.711, 0.182]]}}, "structure_relaxed_by_dft": {"cubic_cell_side_angstrom": 13.778, "positions_angstrom": {"Ge": [[7.658, 8.762, 13.567], [0.155, 0.935, 10.333], [4.621, 13.74, 11.15], [10.227, 3.625, 11.787], [8.23, 6.304, 13.267], [5.994, 4.412, 5.658], [3.161, 8.054, 3.084], [7.181, 1.934, 9.293], [2.387, 5.357, 6.582], [3.967, 0.166, 5.693], [12.224, 7.545, 5.094], [2.059, 9.868, 6.128], [9.544, 0.85, 1.288], [5.544, 11.428, 10.505], [1.533, 9.902, 13.001], [7.641, 10.236, 11.49], [13.194, 8.076, 7.973], [13.7, 13.454, 7.291], [4.646, 10.496, 8.321], [4.927, 2.382, 10.396], [1.782, 2.927, 7.129], [8.639, 3.926, 9.877], [2.652, 5.797, 4.142], [8.011, 8.227, 10.039], [7.895, 3.099, 1.16], [2.145, 4.23, 11.865], [2.924, 2.09, 2.89], [10.025, 2.055, 7.128], [7.591, 5.944, 10.903], [13.659, 7.232, 1.093], [13.672, 10.827, 2.873], [10.182, 2.596, 4.608], [2.455, 13.669, 9.902], [5.125, 10.854, 0.072], [13.229, 1.123, 12.949], [6.82, 2.28, 3.621], [6.962, 8.877, 3.136], [10.526, 1.022, 9.691], [8.404, 5.468, 6.373], [12.402, 4.725, 11.709]], "Se": [[9.018, 4.619, 4.094], [2.464, 11.689, 8.602], [13.425, 10.547, 7.03], [11.983, 13.394, 5.459], [3.517, 1.656, 8.351], [12.301, 13.003, 9.527], [7.784, 13.153, 0.392], [5.914, 11.93, 6.689], [8.789, 0.715, 3.784], [7.061, 8.491, 7.86], [11.741, 6.561, 2.743], [12.152, 6.976, 12.615], [10.212, 4.434, 8.038], [4.611, 5.249, 7.464], [4.548, 4.443, 3.661], [2.911, 11.888, 4.55], [7.504, 2.058, 6.901], [5.238, 5.911, 11.364], [9.642, 11.096, 6.998], [13.071, 9.66, 0.721], [8.338, 13.719, 9.953], [6.628, 5.396, 1.101], [1.023, 12.271, 12.326], [10.699, 1.394, 12.407], [6.484, 11.28, 3.18], [2.07, 6.709, 12.377], [0.11, 9.193, 10.15], [2.833, 10.846, 1.246], [4.261, 9.804, 11.742], [0.966, 8.759, 4.066], [12.798, 4.99, 5.836], [3.461, 3.967, 0.218], [13.608, 5.416, 9.765], [11.391, 10.074, 3.839], [5.557, 8.444, 0.954], [1.842, 7.326, 7.842], [0.021, 3.602, 13.296], [1.126, 4.598, 2.682], [5.019, 0.571, 3.309], [9.899, 4.666, 0.239], [13.461, 2.267, 8.206], [10.303, 8.127, 9.28], [1.636, 1.535, 5.158], [11.244, 12.765, 1.179], [4.702, 8.641, 5.068], [11.984, 2.647, 2.977], [1.148, 0.406, 1.799], [9.165, 9.668, 1.403], [9.576, 7.603, 5.509], [4.229, 0.186, 13.525], [6.838, 2.656, 12.706], [9.915, 10.996, 11.851]], "Si": [[5.44, 4.426, 13.099], [9.272, 8.866, 7.372], [11.584, 11.196, 5.772], [5.013, 10.937, 4.846], [2.282, 12.935, 0.327], [0.251, 7.213, 11.154], [12.829, 4.673, 3.637], [9.496, 11.689, 0.227]]}}, "run_times": ["melt and quench on a learned NEP in LAMMPS, and an anneal on PET-MAD-S 1.6, 6 runs (100 atoms): 733 to 1,246 s each on 4 vCPUs (AMD EPYC, Intel Xeon).", "r²SCAN+rVV10 relaxation in VASP, 6 runs (100 atoms): 449 to 1,359 s each on 16 vCPUs (AMD EPYC, Intel Xeon).", "r²SCAN response to a field in VASP, 3 runs (100 atoms): 1,723 to 2,166 s each on 16 vCPUs (AMD EPYC).", "r²SCAN+rVV10 force constants in VASP, 3 runs (100 atoms): 600 to 848 s each on 16 vCPUs (AMD EPYC, Intel Xeon).", "r²SCAN+rVV10 elastic constants in VASP, 6 runs (100 atoms): 704 to 3,212 s each on 16 vCPUs (AMD EPYC, Intel Xeon).", "HSE06 levels in VASP, 4 runs (100 atoms): 108 to 271 s each on 16 vCPUs (AMD EPYC, Intel Xeon).", "r²SCAN optical spectrum in VASP, 4 runs (100 atoms): 506 to 848 s each on 16 vCPUs (AMD EPYC).", "r²SCAN response to a field in VASP, with no result: 85 s on 16 vCPUs (AMD EPYC)."]}